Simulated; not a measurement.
{"formula": "K4(O2)6Cl", "space_group": "Im-3", "property": "relaxed structure and formation energy", "method": {"name": "r²SCAN", "program": "dft", "known_error": "On oxides and halides in our tests, it missed measured formation enthalpies by 0.07 eV per atom and volumes by 1% on average. Its competing phases and elements may have used any of our builds. Put on one zero, their energies agreed within 0.13 meV per atom in nine of ten, but about one magnetic run in fifty ended in another state."}, "notes": ["A learned potential took the relaxation's first steps, and DFT finished it. No distortion of lower symmetry was looked for, except any that an order of spins or orbitals brings, so the crystal may be unstable against one.", "The hull is built from a list of measured and predicted phases of these elements, in the same method. Most of those were relaxed by a learned potential and then loosely by DFT, which in a few left the potential's cell as it was.", "The formation energy is relative to bcc K, Cl₂ molecules and O₂ molecules.", "Our list of phases has no other structure of this formula, so none was compared.", "r²SCAN can choose the wrong magnetic order, or give one to a crystal that really has none."], "caution": "Some of these results are doubtful; see the notes after them.", "values": {"formation_energy_eV_per_atom": -0.723, "energy_above_hull_meV_per_atom": 51, "cohesive_energy_eV_per_atom": 3.0, "band_gap_eV": 0.62, "gap_is_direct": true, "least_direct_gap_eV": 0.62, "density_g_per_cm3": 2.18, "volume_Å3_per_atom": 17.17, "magnetic_order": "ferrimagnetic", "kind_of_order_is_decided_in_this_method": false, "net_moment_μB_per_formula_unit": 1.0, "dimensions_of_bonding": 3, "is_polar": false, "nearest_neighbours_Å": {"O–O": 1.26, "K–O": 2.77, "K–Cl": 3.62}, "neighbours": {"K": "6 O at 2.77 Å and 2 Cl at 3.62 Å [KO₆Cl₂ cube; 6 more O at 3.59 Å]", "Cl": "8 K at 3.62 Å", "O": "1 O at 1.26 Å and 2 K at 2.77 Å"}, "lowest_mixture_of_other_formulas": [{"formula": "KO2", "space_group": "Immm", "share_of_atoms": 0.529, "formation_energy_eV_per_atom": -0.945, "structure_is_by_analogy": true}, {"formula": "O2", "space_group": "C2/m", "share_of_atoms": 0.353, "formation_energy_eV_per_atom": -0.028, "structure_is_from": "the Materials Project"}, {"formula": "KCl", "space_group": "Fm-3m", "share_of_atoms": 0.118, "formation_energy_eV_per_atom": -2.238, "structure_is_from": "the Materials Project"}], "energy_above_that_mixture_meV_per_atom": 51}, "structure": {"cell": {"a": 8.357}, "sites": [["K", "8c", 0.25, 0.25, 0.25], ["Cl", "2a", 0, 0, 0], ["O", "24g", 0, 0.1216, 0.4246]], "relaxed_in": "r²SCAN", "before_relaxation": {"source": "a calculated one from the Alexandria database", "space_group": "Im-3", "cell": {"a": 8.532}, "sites": [["K", "8c", 0.25, 0.25, 0.25], ["Cl", "2a", 0, 0, 0], ["O", "24g", 0, 0.1204, 0.4248]]}}, "notes_on_the_results": {"notes": ["The relaxed crystal is itself among the listed phases, one from Alexandria.", "The magnetic order is undecided, since the lowest states are too close to rank with confidence.", "The gap depends on the order: in r²SCAN and on the same k-points, another state, with opposed spins and no net moment, has a gap that is 0.31 eV wider.", "The band gap is direct, at H. Both edges of the gap belong to the minority spin.", "Where a spin is spread over several atoms, as here, the gap in r²SCAN was typically about half of HSE06's in our tests."]}, "run_times": {"relaxation_and_ground_state": ["The learned potential PET-MAD, first guess at the structure, which DFT may not use (17 atoms): 12 s on 4 vCPUs (AMD EPYC).", "r²SCAN single point, 8 runs: from 5 s (17 atoms, 4×4×4 k-mesh, light settings) to 21 s (17 atoms, 4×4×4 k-mesh, spin-polarised, light settings) on 4 vCPUs (AMD EPYC), summing to 1.7 min.", "r²SCAN single point, 3 runs (34 atoms, 32 k-points, spin-polarised, light settings): 7 to 29 s each on 16 vCPUs, summing to 47 s.", "r²SCAN relaxation, 5 runs (spin-polarised): from 6 s (17 atoms, 5×5×5 k-mesh, 2 steps) to 13 s (34 atoms, 108 k-points, 2 steps) on 16 vCPUs (AMD EPYC), summing to 46 s.", "r²SCAN single point with band energies, 2 runs (17 atoms, 6×6×6 k-mesh, spin-polarised): 13 s (bands at 4 k-points) and 23 s (bands at 107 k-points) on 16 vCPUs (AMD EPYC).", "Together these used 42 vCPU-minutes."]}}